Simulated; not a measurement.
{"formula": "TaVMoO6", "space_group": "P-31c", "property": "relaxed structure and formation energy", "method": {"name": "r²SCAN+U (U = 1 eV on V and 2.7 eV on Mo)", "program": "dft", "known_error": "On oxides and halides with a U in our tests, it missed measured formation enthalpies by 0.03 eV per atom and volumes by 1% on average. Its competing phases and elements may have used any of our builds. Put on one zero, their energies agreed within 0.13 meV per atom in nine of ten, but about one magnetic run in fifty ended in another state."}, "notes": ["A learned potential took the relaxation's first steps, and DFT finished it. No distortion of lower symmetry was looked for, except any that an order of spins or orbitals brings, so the crystal may be unstable against one.", "The values with spin–orbit coupling rest on a further run, with no atom moved and the spins started along c. All the others leave it out.", "The hull is built from a list of measured and predicted phases of these elements, in the same method. Most of those were relaxed by a learned potential and then loosely by DFT, which in a few left the potential's cell as it was.", "The energies of the metals with a U, and of O₂, F₂ and Cl₂, each have a shift that is fitted to measured formation enthalpies.", "Through its 6 O, Ta shares edges with 3 V, and corners with 6 Mo. Through its 6 O, V shares edges with 3 Ta, and corners with 6 Mo. Through its 6 O, Mo shares corners with 6 Ta and 6 V.", "The formation energy is relative to bcc Ta, V's fitted energy, Mo's fitted energy and O₂'s fitted energy.", "Our list of phases has no other structure of this formula, so none was compared.", "r²SCAN+U can choose the wrong magnetic order, or give one to a crystal that really has none."], "caution": "Some of these results are doubtful; see the notes after them.", "values": {"formation_energy_eV_per_atom": -2.582, "energy_above_hull_meV_per_atom": 74, "band_gap_eV": 0.0, "states_at_fermi_level_per_eV_per_atom": 0.03, "unenhanced_sommerfeld_coefficient_mJ_per_K2_per_mol_of_atoms": 0.07, "density_g_per_cm3": 7.06, "volume_Å3_per_atom": 11.08, "magnetic_order": "ferromagnetic", "kind_of_order_is_decided_in_this_method": false, "net_moment_μB_per_formula_unit": 4.0, "formation_energy_with_spin_orbit_eV_per_atom": -2.58, "band_gap_with_spin_orbit_eV": 0.0, "states_at_fermi_level_with_spin_orbit_per_eV_per_atom": 0.03, "dimensions_of_bonding": 3, "is_polar": false, "nearest_neighbours_Å": {"Ta–O": 1.99, "V–O": 2.01, "Mo–O": 2.06}, "neighbours": {"Ta": "6 O at 1.99 Å [TaO₆ octahedron, angles 86 to 94°]", "V": "6 O at 2.01 Å [VO₆ octahedron, angles 85 to 94°]", "Mo": "6 O at 2.06 Å [MoO₆ octahedron]", "O": "1 Ta at 1.99 Å, 1 V at 2.01 Å and 1 Mo at 2.06 Å"}, "shortest_distances_of_other_pairs_Å": {"Ta–V": 2.92, "Ta–Mo": 3.69, "V–Mo": 3.69}, "lowest_mixture_of_other_formulas": [{"formula": "TaVO4", "space_group": "I4_1md", "share_of_atoms": 0.667, "formation_energy_eV_per_atom": -2.959, "structure_is_from": "the Materials Project"}, {"formula": "MoO2", "space_group": "P4_2/mnm", "share_of_atoms": 0.333, "formation_energy_eV_per_atom": -2.052, "structure_is_from": "the Materials Project"}], "energy_above_that_mixture_meV_per_atom": 74}, "structure": {"cell": {"a": 5.058, "c": 8.998}, "sites": [["Ta", "2c", "1/3", "2/3", 0.25], ["V", "2d", "2/3", "1/3", 0.25], ["Mo", "2b", 0, 0, 0], ["O", "12i", 0.0034, 0.335, 0.1311]], "relaxed_in": "r²SCAN+U (U = 1 eV on V and 2.7 eV on Mo)", "before_relaxation": {"source": "a calculated one from the Alexandria database", "space_group": "P-31c", "cell": {"a": 5.13, "c": 9.144}, "sites": [["Ta", "2c", "1/3", "2/3", 0.25], ["V", "2d", "2/3", "1/3", 0.25], ["Mo", "2b", 0, 0, 0], ["O", "12i", 0.0069, 0.3367, 0.1313]]}}, "notes_on_the_results": {"notes": ["The states at the Fermi level are averaged over about 0.1 eV. Its bands overlap so little that this average may be what gives it most of them, so they and the Sommerfeld coefficient are only rough.", "The magnetic order is undecided, since the lowest states are too close to rank with confidence.", "The gap depends on the order: in r²SCAN+U and on the same k-points, another state, with opposed spins and no net moment, has a gap of 0.77 eV.", "The V and Mo ions lie on a symmetry axis and, by a rough count from the net moment, may have their d level partly filled, and no run started from a Jahn–Teller distortion that alternates from ion to ion. So r²SCAN+U could have missed a gap that needs such a distortion, or an order of the orbitals or charges.", "Occupations of the d shells' natural orbitals, out of 1 for each spin, with U = 2.7 eV on Mo and 1 eV on V: V, majority 0.93 × 2, 0.27 × 2, 0.18 and minority 0.22 × 2, 0.10, 0.08 × 2; Mo, majority 0.97 × 2, 0.37, 0.35 × 2 and minority 0.30 × 2, 0.17, 0.12 × 2.", "The electrons with a U may settle in several states, and this is the lowest that a search found in this cell.", "Any gap is under 0.05 eV, as the valence and conduction bands touch or nearly do.", "With spin–orbit coupling it has no gap, as the valence and conduction bands, of both spins together, touch. Without it there is none, as they touch.", "The crystal comes out as a metal with its U, which suits insulators: a U favours moments, and an order of charges or orbitals that would open a gap can be missed."]}, "run_times": {"relaxation_and_ground_state": ["The learned potential PET-OMat, first guess at the structure, which DFT may not use (18 atoms): 9 s on 4 vCPUs (AMD EPYC).", "r²SCAN+U single point, 10 runs (18 atoms, 48 k-points, spin-polarised): from 9 s to 21 s on 4 vCPUs (AMD EPYC), summing to 2.6 min.", "r²SCAN+U single point, 15 runs (spin-polarised): from 8 s (18 atoms, 196 k-points, light settings) to 2.4 min (72 atoms, 192 k-points) on 16 vCPUs (AMD EPYC), summing to 10 min.", "r²SCAN+U search for the lowest filling of the orbitals, 2 runs (18 atoms, 18 k-points, spin-polarised, light settings): 11 to 78 s each on 4 vCPUs (AMD EPYC).", "r²SCAN+U relaxation, 4 runs (spin-polarised): from 15 s (18 atoms, 320 k-points, 2 steps) to 4.3 min (72 atoms, 36 k-points, 18 steps) on 16 vCPUs (AMD EPYC), summing to 5.9 min.", "r²SCAN+U single point (18 atoms, 196 k-points, light settings): 27 s on 4 vCPUs (AMD EPYC).", "r²SCAN+U single point with band energies, 4 runs (18 atoms, 768 k-points, spin-polarised): from 19 s (bands at 18 k-points) to 53 s (bands at 474 k-points) on 16 vCPUs (AMD EPYC), summing to 2.1 min.", "r²SCAN+U single point with density of states (18 atoms, 144 k-points, 1,152-point k-mesh for the density of states, spin-polarised): 16 s on 16 vCPUs (AMD EPYC).", "r²SCAN+U+SOC single point with density of states (18 atoms, 144 k-points, 1,152-point k-mesh for the density of states): 48 s on 16 vCPUs (AMD EPYC).", "r²SCAN+U+SOC single point with band energies (18 atoms, 144 k-points, bands at 16 k-points): 23 s on 16 vCPUs (AMD EPYC).", "Together these used 5.6 vCPU-hours."]}}